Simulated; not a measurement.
{"formula": "BaMoRuP2", "space_group": "I-4m2", "property": "relaxed structure and formation energy", "method": {"name": "r²SCAN", "program": "dft", "known_error": "On compounds other than oxides and halides in our tests, it missed measured formation enthalpies by 0.06 eV per atom and volumes by 1.6% on average. Its competing phases and elements may have used any of our builds. Put on one zero, their energies agreed within 0.13 meV per atom in nine of ten, but about one magnetic run in fifty ended in another state."}, "notes": ["A learned potential took the relaxation's first steps, and DFT finished it. No distortion of lower symmetry was looked for, except any that an order of spins or orbitals brings, so the crystal may be unstable against one.", "The hull is built from a list of measured and predicted phases of these elements, in the same method. Most of those were relaxed by a learned potential and then loosely by DFT, which in a few left the potential's cell as it was.", "In our tests the cohesive energies of 22 transition metals missed by 0.4 eV per atom on average, and a compound carries its elements' errors in proportion.", "The states at the Fermi level are averaged over about 0.1 eV.", "The formation energy is relative to bcc Ba, bcc Mo, hcp Ru and black P (measured enthalpies usually start from red P or else from white P, which lies higher).", "Our list of phases has no other structure of this formula, so none was compared.", "r²SCAN can give a metal moments that are too large, or that the real one lacks, and can choose the wrong order."], "caution": "Some of these results are doubtful; see the notes after them.", "structure": {"cell": {"a": 4.044, "c": 12.646}, "sites": [["Ba", "2a", 0, 0, 0], ["Mo", "2c", 0, 0.5, 0.25], ["Ru", "2d", 0, 0.5, 0.75], ["P", "4e", 0, 0, 0.3489]], "relaxed_in": "r²SCAN", "before_relaxation": {"source": "a calculated one from the Alexandria database", "space_group": "I-4m2", "cell": {"a": 4.075, "c": 12.582}, "sites": [["Ba", "2a", 0, 0, 0], ["Mo", "2c", 0, 0.5, 0.25], ["Ru", "2d", 0, 0.5, 0.75], ["P", "4e", 0, 0, 0.3496]]}}, "values": {"formation_energy_eV_per_atom": -0.849, "energy_above_hull_meV_per_atom": 91, "cohesive_energy_eV_per_atom": 5.0, "band_gap_eV": 0.0, "states_at_fermi_level_per_eV_per_atom": 0.6, "unenhanced_sommerfeld_coefficient_mJ_per_K2_per_mol_of_atoms": 1.41, "density_g_per_cm3": 6.36, "volume_Å3_per_atom": 20.68, "magnetic_order": "antiferromagnetic", "kind_of_order_is_decided_in_this_method": false, "net_moment_μB_per_formula_unit": 0.0, "dimensions_of_bonding": 3, "is_polar": false, "nearest_neighbours_Å": {"Mo–P": 2.38, "Ru–P": 2.38, "Ba–P": 3.44}, "neighbours": {"Ba": "8 P at 3.44 Å [BaP₈ cube]", "Mo": "4 P at 2.38 Å and 4 Ru at 2.86 Å [MoP₄ tetrahedron, angles 106 to 117°]", "Ru": "4 P at 2.38 Å and 4 Mo at 2.86 Å [RuP₄ tetrahedron, angles 106 to 117°]", "P": "2 Mo at 2.38 Å, 2 Ru at 2.38 Å and 4 Ba at 3.44 Å"}, "shortest_distances_of_other_pairs_Å": {"Ba–Mo": 3.75, "Ba–Ru": 3.75}, "lowest_mixture_of_other_formulas": [{"formula": "BaRu2P2", "space_group": "I4/mmm", "share_of_atoms": 0.5, "formation_energy_eV_per_atom": -1.083, "structure_is_from": "the Materials Project"}, {"formula": "Ba5P4", "space_group": "Cmce", "share_of_atoms": 0.18, "formation_energy_eV_per_atom": -1.27, "structure_is_from": "the Materials Project"}, {"formula": "Mo3P", "space_group": "I-42m", "share_of_atoms": 0.16, "formation_energy_eV_per_atom": -0.357, "structure_is_from": "the Materials Project"}, {"formula": "MoP", "space_group": "P-6m2", "share_of_atoms": 0.16, "formation_energy_eV_per_atom": -0.709, "structure_is_from": "the Materials Project"}], "energy_above_that_mixture_meV_per_atom": 91}, "notes_on_the_results": {"notes": ["Through its 8 P, Ba shares faces with 4 Ba, edges with 4 Ba, 4 Mo and 4 Ru, and corners with 8 Mo and 8 Ru. Through its 4 P, Mo shares edges with 4 Ba and 4 Ru, and corners with 8 Ba and 4 Mo (Mo–P–Mo 117°). Through its 4 P, Ru shares edges with 4 Ba and 4 Mo, and corners with 8 Ba and 4 Ru (Ru–P–Ru 117°).", "The magnetic order is undecided, since the lowest states are too close to rank with confidence."]}, "run_times": {"relaxation_and_ground_state": ["The learned potential PET-MAD, first guess at the structure, which DFT may not use (5 atoms): 13 s on 4 vCPUs (AMD EPYC).", "r²SCAN single point, 6 runs: from 5 s (5 atoms, 100 k-points, spin-polarised) to 24 s (5 atoms, 864 k-points, spin-polarised) on 4 vCPUs, summing to 72 s.", "r²SCAN single point, 2 runs (spin-polarised): 13 s (10 atoms, 432 k-points) and 17 s (20 atoms, 108 k-points, light settings) on 16 vCPUs (AMD EPYC).", "r²SCAN relaxation, 2 runs (5 atoms, 400 k-points, spin-polarised, 5 steps): 23 to 24 s each on 4 vCPUs (AMD EPYC).", "r²SCAN single point (10 atoms, 144 k-points, spin-polarised, light settings): 76 s on 4 vCPUs (AMD EPYC).", "r²SCAN single point (10 atoms, 144 k-points, spin-polarised, light settings): 34 s on 16 vCPUs (AMD EPYC).", "r²SCAN single point with band energies (10 atoms, 432 k-points, bands at 130 k-points, spin-polarised): 27 s on 16 vCPUs (AMD EPYC).", "Together these used 38 vCPU-minutes."]}}